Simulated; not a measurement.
{"formula": "SrHfO3", "space_group": "P4/mbm", "property": "Seebeck coefficient against doping and temperature", "of": {"carriers": "holes"}, "method": {"name": "Boltzmann equation at a constant relaxation time, on HSE06's bands with spin–orbit coupling, as our own script fitted them to its levels and r²SCAN's", "program": "The DFT code and BoltzTraP2 26.3.1", "known_error": "In our only tests with gaps over 1 eV in r²SCAN, on three oxides and TiCoSb, whose gaps reach 2.2 eV, it fell short of all 14 measured coefficients, typically by a third."}, "notes": ["BoltzTraP2 interpolated the bands from 136 k-points that symmetry leaves distinct, and misses further points near the edges by about 2 meV.", "Each mass is that of one parabolic band with as many holes and the same conductivity or Seebeck coefficient.", "The values without an axis are for grains of all orientations side by side.", "While one sign of carrier conducts, the coefficient depends on how the relaxation time changes with energy, and not on its length. The second set of values has scattering in proportion to the density of states, which in doped crystals missed measurements by more, nearly always falling short, and sometimes had the wrong sign.", "Doping only moves the Fermi level in the static crystal's bands, which is crude at 10²¹ per cm³. Phonon drag and polarons are left out, and whether the crystal can be so doped or so heated isn't calculated.", "The remaining notes are on the crystal's structure and ground state.", "The gap in r²SCAN is typically 20 to 30% too narrow, by our tests."], "caution": "Some of these results are doubtful; see the notes after them.", "values": {"net_doping_per_cm3": [1e+18, 1e+19, 1e+20, 1e+21], "seebeck_coefficient_microvolt_per_K": {"300 K": [648, 451, 259, 109], "600 K": [763, 565, 369, 191], "900 K": [832, 633, 436, 247]}, "seebeck_coefficient_with_scattering_by_density_of_states_microvolt_per_K": {"300 K": [568, 371, 188, 47], "600 K": [674, 476, 281, 106], "900 K": [741, 543, 346, 161]}, "seebeck_coefficient_by_axis_microvolt_per_K": {"a": {"300 K": [664, 466, 276, 127], "600 K": [788, 590, 394, 212], "900 K": [852, 654, 457, 265]}, "c": {"300 K": [638, 440, 248, 92], "600 K": [740, 542, 346, 167], "900 K": [807, 609, 412, 224]}}, "conductivity_over_relaxation_time_1e18_per_ohm_m_s": {"300 K": [0.017, 0.17, 1.6, 15], "600 K": [0.014, 0.14, 1.4, 13], "900 K": [0.012, 0.12, 1.2, 11]}, "conductivity_over_relaxation_time_by_axis_1e18_per_ohm_m_s": {"a": {"300 K": [0.01, 0.1, 1.0, 11], "600 K": [0.01, 0.1, 1.0, 10], "900 K": [0.0097, 0.097, 0.97, 9.5]}, "c": {"300 K": [0.029, 0.29, 2.9, 24], "600 K": [0.022, 0.22, 2.2, 19], "900 K": [0.017, 0.17, 1.6, 15]}}, "fermi_level_below_the_valence_band_top_eV": {"300 K": [-0.12, -0.06, 0.0, 0.1], "600 K": [-0.32, -0.2, -0.07, 0.07], "900 K": [-0.54, -0.36, -0.18, 0.01]}, "conductivity_mass_in_electron_masses": {"300 K": [1.7, 1.7, 1.7, 1.9], "600 K": [2.0, 2.0, 2.0, 2.1], "900 K": [2.4, 2.4, 2.4, 2.5]}, "seebeck_mass_in_electron_masses": {"300 K": [3.3, 3.3, 3.4, 4.0], "600 K": [4.0, 4.1, 4.1, 4.4], "900 K": [4.6, 4.6, 4.6, 4.8]}, "highest_power_factor_over_relaxation_time_1e10_W_per_m_K2_s": {"300 K": 18, "600 K": 48, "900 K": 69}, "doping_at_that_power_factor_per_cm3": {"300 K": 1e+21, "600 K": 1e+21, "900 K": 1e+21}, "seebeck_coefficient_at_that_power_factor_microvolt_per_K": {"300 K": 109, "600 K": 191, "900 K": 247}, "gap_of_these_bands_eV": 5.24}, "structure": {"cell": {"a": 5.748, "c": 4.152}, "sites": [["Sr", "2c", 0, 0.5, 0.5], ["Hf", "2a", 0, 0, 0], ["O", "2b", 0, 0, 0.5], ["O", "4g", 0.1983, 0.6983, 0]], "relaxed_in": "r²SCAN", "starting_structure": "a calculated one from the Materials Project"}, "ground_state": {"method": "r²SCAN", "program": "dft", "energy_above_hull_meV_per_atom": 13, "magnetic_order": "none"}, "notes_on_the_results": {"notes": ["The bands are r²SCAN's, corrected by a fit to HSE06's own levels at 39 k-points. Near the edges the fit misses a point that is left out of it by about 4 meV, on average.", "The bands have a gap of 5.24 eV, against a gap of 4.22 eV in r²SCAN with spin–orbit coupling.", "Within 0.3 eV of their top, the valence bands have maxima at Z (one valley, shared by 2 bands), at Γ (one valley, 0.09 eV lower), at Γ (one valley, 0.13 eV lower), at A (one valley, 0.17 eV lower) and further off at other points. Valleys with a barrier of under 15 meV between them count as one.", "The highest power factor is sought among the dopings of 10¹⁷ to 10²¹ per cm³ that give the coefficient the carriers' own sign, and leave the Fermi level within 0.5 eV of the gap. At 300, 600 and 900 K it is still rising at one of those limits.", "The remaining notes are on the crystal's structure and ground state.", "The crystal lies 13 meV per atom above another structure of this formula, one from the Materials Project in space group Pnma."]}, "run_times": {"this_property": ["r²SCAN+SOC single point with band energies, 3 runs (10 atoms, 72 k-points): from 10 s (bands at 42 k-points) to 31 s (bands at 96 k-points) on 16 vCPUs (Intel Xeon), summing to 51 s.", "r²SCAN+SOC single point with band energies, 2 runs (10 atoms, 72 k-points): 17 s (bands at 11 k-points) and 30 s (bands at 9 k-points) on 4 vCPUs (Intel Xeon).", "Gaussian-process model of a hybrid's correction to the bands, 3 runs: 1 to 2 s each on 4 vCPUs (AMD EPYC), summing to 4 s.", "HSE06+SOC single point with band energies, 2 runs (10 atoms, 36 k-points, light settings): 44 s (bands at 12 k-points) and 70 s (bands at 18 k-points) on 16 vCPUs (Intel Xeon).", "BoltzTraP2, band interpolation and Boltzmann transport (10 atoms, 11 bands, 136 irreducible k-points): 7 s on 4 vCPUs (AMD EPYC).", "BoltzTraP2, band interpolation and search for valleys (10 atoms, 11 bands, 136 irreducible k-points): 3 s on 4 vCPUs (AMD EPYC).", "Together these used 48 vCPU-minutes."]}}